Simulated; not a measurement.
{"formula": "Mg14FeVO16", "space_group": "Pmmm", "property": "orbital make-up of the electronic states", "method": {"name": "r²SCAN+U (U = 2.5 eV on Fe and 1 eV on V), with Löwdin's projections of the states", "program": "our DFT code", "known_error": "In our tests on eleven compounds of Cr to Ni, VASP's U, which acts on other orbitals than our DFT code's, gave the d states 1 to 9 points more of the valence edge, in one made the lowest empty state another band's, and moved the d states' centre up by up to 0.4 eV and the anion's p down by up to 0.6 in the five where those were compared, while another choice of orbitals often changes a share by 10 to 60% of itself."}, "notes": ["Our DFT code projects the states on free atoms' orbitals, made orthogonal by Löwdin's method, and our own script averages over energy, so counts and shares are approximate.", "A shell's centre is the mean energy of the middle 80% of its filled states, over all its element's atoms, and its marks are the means around their 10% and 90% points. Its count includes its share of the bonds, so a formally empty shell has one too.", "What a shell has below the lowest energy that is counted, as in the 2s bands of N, O and F, is left out, so its count can be short.", "Energies are from the valence-band top, and states are counted down to −12 eV. A shell may have gaps between its marks, so its centre is a mean and needn't be a level. Weight in a distant band can pull a mark far out, and the centre too.", "The U lowers the filled states of the shell that it acts on and raises the empty ones, so these figures depend on its size.", "The shares of the highest filled and the lowest empty state are means over any states that are degenerate with them. Those within 0.3 eV can differ, since a flatter band nearby can outweigh that state.", "The rest of the states lies in shells that aren't named, such as most elements' outer s, or in no orbital, as between the atoms. At the lowest empty state it is so large that the named shells are a poor description. Most metals' empty p shells aren't projected on, so their neighbours' counts and shares take in part of that weight.", "The remaining notes are on the crystal's structure and ground state.", "In our tests on oxides, the gap in r²SCAN with a U missed measured ones by 0.5 eV on average, and was about as often too wide as too narrow.", "r²SCAN+U can choose the wrong magnetic order, or give one to a crystal that really has none."], "caution": "The crystal's structure or ground state is in some doubt; see the notes after the results.", "values": {"filled_shells": {"Fe 3d": {"electrons_per_atom": 6.2, "centre_eV": -4.1, "lower_mark_eV": -7.1, "upper_mark_eV": -1.0}, "V 3d": {"electrons_per_atom": 3.6, "centre_eV": -1.1, "lower_mark_eV": -6.0, "upper_mark_eV": 0.0}, "O 2p": {"electrons_per_atom": 5.5, "centre_eV": -4.86, "lower_mark_eV": -6.8, "upper_mark_eV": -3.5}}, "shares_within_0.3_eV_of_the_valence_band_top_percent": {"V 3d": 86, "O 2p": 12, "Fe 3d": 1, "the rest": 2}, "shares_within_0.3_eV_of_the_conduction_band_bottom_percent": {"Fe 3d": 90, "O 2p": 5, "V 3d": 1, "the rest": 5}, "shares_of_the_highest_filled_state_percent": {"V 3d": 86, "O 2p": 13, "the rest": 2}, "shares_of_the_lowest_empty_state_percent": {"Fe 3d": 1, "the rest": 98}}, "structure": {"cell": {"a": 4.234, "b": 8.413, "c": 8.465}, "sites": [["Mg", "1a", 0, 0, 0], ["Mg", "1e", 0, 0.5, 0], ["Mg", "2o", 0.5, 0.2495, 0], ["Mg", "2p", 0.5, 0.249, 0.5], ["Mg", "2s", 0.5, 0, 0.2504], ["Mg", "2t", 0.5, 0.5, 0.249], ["Mg", "4u", 0, 0.2491, 0.248], ["Fe", "1c", 0, 0, 0.5], ["V", "1g", 0, 0.5, 0.5], ["O", "1b", 0.5, 0, 0], ["O", "1d", 0.5, 0, 0.5], ["O", "1f", 0.5, 0.5, 0], ["O", "1h", 0.5, 0.5, 0.5], ["O", "2m", 0, 0.251, 0], ["O", "2n", 0, 0.2468, 0.5], ["O", "2q", 0, 0, 0.242], ["O", "2r", 0, 0.5, 0.2457], ["O", "4v", 0.5, 0.2504, 0.251]], "relaxed_in": "r²SCAN+U (U = 2.5 eV on Fe and 1 eV on V)", "starting_structure": "a calculated one from the Materials Project"}, "ground_state": {"method": "r²SCAN+U", "program": "our DFT code", "energy_above_hull_meV_per_atom": 31, "magnetic_order": "antiferromagnetic"}, "notes_on_the_results": {"notes": ["The remaining notes are on the crystal's structure and ground state.", "The lowest calculated mixture of competing phases rests on the fitted energy of Fe, with which that metal's compounds are usually off by 0.1 eV for each of its atoms, and seldom by over 0.3. Alloys and other metal-rich compounds of Fe are left out in r²SCAN+U, and one of them might lower the mixture.", "The electrons with a U may settle in several states, and this is the lowest that a search found in this cell."]}, "run_times": {"this_property": ["Our DFT code, r²SCAN+U single point with density of states (64 atoms, 3×3×3 k-mesh, 7×7×7 k-mesh for the density of states, spin-polarised): 6.5 min on 16 vCPUs (AMD EPYC)."]}}